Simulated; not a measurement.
{"subject": "A step of wet etching: the Si–O bond of Si(OSiH₃)₃–OSiH₃, attacked in water by HF with H₃O⁺, with 3 further water molecules", "context": "The cluster is a free molecule that stands for one site of SiO₂, with no lattice to hold it. The etchant is met in acidified HF. Clusters and etchants are crossed systematically, so this needn't be a workable etch, and one step's rate isn't a film's etch rate.", "cluster_smiles": "[SiH3]O[Si:1](O[SiH3])(O[SiH3])[O:2][SiH3]", "etchant_smiles": "[FH:3].[OH3+]", "numbered_atoms": "1 is the centre, 2 leaves it, and 3 or an atom like it attacks. Protons on N, O, S and halogens are free to move, so the names are of the starting forms.", "total_charge": 1, "method": {"search": "A learned potential (OrbMol-v2), with a correction for the solvent that we fitted to DFT, searched at random for the complexes, intermediates and saddles, with protons passing directly or by way of the other molecules. It kept only paths on which the named etchant breaks the named bond, though a water may bind the centre too, and which leave the cluster's other bonds whole. So an attack by another of the molecules, on another bond or on a capping group may be faster. Most of that search ran on a quicker network that we taught to copy the potential, which then refined the lowest. All structures are closed shells, so no path by way of radicals, or of the solid's own electrons and holes, was searched.", "structures_and_vibrations": "B3LYP-D4 in PySCF, in a C-PCM continuum of water with SMD's radii (but at least 2 Å for metals), then converged the lowest candidates, followed each saddle downhill to both its ends by relaxations in short steps, and gave the vibrations, by differences of its forces. Its basis is def2-SVP on H to F, and def2-TZVP on heavier atoms without the main groups' f functions, with diffuse functions on N, chalcogens and halogens. Every structure, vibration and energy here is from DFT or beyond. ", "energies": "Final energies are single points by PySCF, in the def2-TZVPD basis with density fitting, in SMD's continuum of water at 25 °C, with SMD18's radii for Br and I and at least 2 Å for each metal. Elements past Kr have def2's scalar-relativistic core potentials, and there is no other relativity, no spin–orbit coupling and no counterpoise correction. The second continuum is C-PCM, with 1.2 times the van der Waals radii (1.32 Å for H, and at least 2.4 Å for metals) and no surface tensions. The values in a vacuum are on the same structures. There most ions with two or more negative charges don't bind their last electrons, which only the basis holds in. CCSD(T) is a composite estimate of its basis limit in a vacuum, with ωB97M-V's solvation energy added: Hartree–Fock in quadruple zeta, MP2's correlation extrapolated from triple and quadruple zeta (both by PySCF), and Psi4's DLPNO-CCSD(T) less its local MP2 in triple zeta, with its normal cut-offs, but for a tight one on pairs and looser ones on triples. The bases are jun-cc-pV(n+d)Z for H, B to F and Al to Cl, cc-pwCVnZ for the d block, and aug-cc-pwCVnZ less its highest diffuse shell for the heavier p block, with core potentials from Cu on. The d block's outer cores and the heavier p block's d shells are correlated, and other cores are frozen. On 14 small reactions of ours, the local approximation was 0.014 eV (0.6% of their mean size) from canonical CCSD(T) on average, and at most 0.04 eV (3%), and bound every complex a little too weakly.", "charges_and_bond_orders": "Charges, Wiberg's bond orders (both in intrinsic atomic orbitals) and frontier levels are ωB97M-V's in SMD. Atoms are numbered by their lines in that point's own structure, and angles are in degrees.", "free_energies": "A free energy adds to each method's energy the zero-point and thermal terms of a rigid rotor and harmonic oscillator, with Grimme's free-rotor entropy for soft modes, at 1 mol/L. Each state is the lowest arrangement that was found for it, with no symmetry number or entropy of conformers, so values are for one bond. Changes of conformer and of hydrogen bonds, the moves of protons away from an intermediate's centre or within the reactants' and products' complexes, and a metal's uptake of water are all taken to be fast.", "barriers_and_rates": "The barrier is the largest rise in free energy along the path, from the separate reactants, their complex, or any intermediate that is reached before that rise's top. B3LYP-D4, with estimated thermal terms, judges which minima off the path are so reached. But where such a minimum seemed deep enough to raise the barrier, and its way in lay within about 30 kJ/mol of that top, ωB97M-V at 25 °C settles it for all methods. Every method's barrier is along the path that is lowest by ωB97M-V, which needn't be its own lowest. Rates are Eyring's, with no tunnelling or recrossing. The continuum is that of pure water at 25 °C at every temperature, which is a rough stand-in for a hot or concentrated bath, and its own entropy is counted in the energy. Bringing molecules together costs a gas's entropy here, so a barrier from the separate reactants probably grows too fast with temperature, by roughly 15 kJ/mol in 100 K, and these rates give no reliable activation energy."}, "known_errors": "These calculations missed their check against measurements, in every method. On 31 measured rates of molecules in water, ωB97M-V's barriers are 13 kJ/mol (17%) off on average, which is over a hundredfold in rate. It orders 49 of 53 clearly different pairs of molecules' rates rightly, but its differences are about as far off as the measured ones are large. Against 19 etch rates of Si, Ge and their compounds, each taken as one site's barrier, it's 27 kJ/mol (30%) off, and orders only 16 of 21 clear pairs rightly, so it doesn't predict selectivities. Its 22 activation energies are 30 kJ/mol (51%) too low on average. No molecule tested an oxidation, fluoride's attack on Si, or any bond of Si or Ge but Si–O, and nothing tested HfO₂, ZrO₂, a low-k film or any III–V compound but AlN. For Si–O bonds, ωB97M-V's barriers are 13 kJ/mol (19%) too high on average for four methylsiloxanes with H₃O⁺ and OH⁻, but 30 (30%) too low against six etch rates of silica. In our own tests, three new searches in place of the one, with an earlier and less thorough way of following them up, moved 102 barriers by 4 kJ/mol (6%) on average, 13 of them by over 10, and by at most 26. Converging and vibrating the structures again in a triple-zeta basis on every atom moved 21 smaller cases' barriers by 1.2 kJ/mol (1.4%) on average, and by at most 4. The forces leave out the grid's response. Adding it, on a finer grid, moved 34 structures' free energies by 0.3 kJ/mol on average (0.4% of a typical barrier), and by at most 3.", "separate_reactants": {"about": "The zero of every level is the cluster alone at 1 mol/L, and the etchant together with its waters at 1 mol/L, each in the continuum. That leaves out the coming together of HF and H₃O⁺ from a dilute bath, whose free energy is +21 kJ/mol by ωB97M-V at 1 mol/L, from three waters round each.", "cluster": {"centre": "Si3", "centre's_charge": 1.95, "centre's_neighbours": [{"atoms": "Si3–O8", "group": "O(Si), which leaves", "length_ang": 1.62, "bond_order": 0.73, "charge": -1.02, "hydrogen_bonds_accepted": 0}, {"atoms": "Si3–O2", "group": "O(Si)", "length_ang": 1.618, "bond_order": 0.73, "charge": -1.01, "hydrogen_bonds_accepted": 0, "angle_from_the_leaving_atom": 110}, {"atoms": "Si3–O4", "group": "O(Si)", "length_ang": 1.62, "bond_order": 0.73, "charge": -1.02, "hydrogen_bonds_accepted": 0, "angle_from_the_leaving_atom": 110}, {"atoms": "Si3–O6", "group": "O(Si)", "length_ang": 1.615, "bond_order": 0.74, "charge": -1.01, "hydrogen_bonds_accepted": 0, "angle_from_the_leaving_atom": 110}], "highest_filled_eV": -11.039, "lowest_empty_eV": 0.713, "imaginary_modes_counted_as_real_per_cm": ["9i"]}, "etchant_with_its_waters": {"molecules": "HF + H₃O⁺ + 3 H₂O", "highest_filled_eV": -12.274, "imaginary_modes_counted_as_real_per_cm": ["30i"]}}, "mechanism": "associative: the centre takes a new group, and the bond breaks afterwards", "lowest_path_found": [{"point": "the reactants' complex", "molecules": "Si₅H₁₂O₄ + F⁻ + 2 H₃O⁺ + 2 H₂O", "free_energy_at_25_C_kJ_per_mol": {"ωB97M-V": 40.3, "PBE0-D3(BJ)": 36.3, "r²SCAN-D4": 38.2, "LC-ωPBE-D3(BJ)": 38.5, "ωB97M-V in C-PCM": 44.7}, "energy_without_thermal_terms_by_ωB97M-V_kJ_per_mol": -32.0, "centre": "Si3", "centre's_charge": 1.94, "centre's_neighbours": [{"atoms": "Si3–O8", "group": "O(Si), which leaves", "length_ang": 1.633, "bond_order": 0.71, "charge": -0.99, "hydrogen_bonds_accepted": 1}, {"atoms": "Si3–O2", "group": "O(Si)", "length_ang": 1.64, "bond_order": 0.69, "charge": -1.0, "hydrogen_bonds_accepted": 1, "angle_from_the_leaving_atom": 108}, {"atoms": "Si3–O4", "group": "O(Si)", "length_ang": 1.604, "bond_order": 0.77, "charge": -1.0, "hydrogen_bonds_accepted": 0, "angle_from_the_leaving_atom": 107}, {"atoms": "Si3–O6", "group": "O(Si)", "length_ang": 1.608, "bond_order": 0.76, "charge": -1.0, "hydrogen_bonds_accepted": 0, "angle_from_the_leaving_atom": 110}]}, {"point": "saddle 1", "what": "Between the two ends of its descents, Si3–F10 forms, H27 moves from F10 to O11 and H36 moves from O12 to O14.", "unstable_mode_per_cm": "187i", "that_mode_mostly_changes": ["Si3–F10", "F10–H27"], "free_energy_at_25_C_kJ_per_mol": {"ωB97M-V": 74.0, "PBE0-D3(BJ)": 82.4, "r²SCAN-D4": 73.2, "LC-ωPBE-D3(BJ)": 78.0, "ωB97M-V in C-PCM": 85.0}, "energy_without_thermal_terms_by_ωB97M-V_kJ_per_mol": -7.6, "centre": "Si3", "centre's_charge": 1.89, "centre's_neighbours": [{"atoms": "Si3–O8", "group": "O(Si), which leaves", "length_ang": 1.718, "bond_order": 0.57, "charge": -0.98, "hydrogen_bonds_accepted": 1}, {"atoms": "Si3–O2", "group": "O(Si)", "length_ang": 1.629, "bond_order": 0.73, "charge": -1.0, "hydrogen_bonds_accepted": 0, "angle_from_the_leaving_atom": 96}, {"atoms": "Si3–O4", "group": "O(Si)", "length_ang": 1.631, "bond_order": 0.72, "charge": -1.0, "hydrogen_bonds_accepted": 0, "angle_from_the_leaving_atom": 97}, {"atoms": "Si3–O6", "group": "O(Si)", "length_ang": 1.633, "bond_order": 0.71, "charge": -1.01, "hydrogen_bonds_accepted": 0, "angle_from_the_leaving_atom": 98}, {"atoms": "Si3–F10", "group": "F", "length_ang": 2.125, "bond_order": 0.23, "charge": -0.57, "hydrogen_bonds_accepted": 1, "angle_from_the_leaving_atom": 179}], "other_changing_bonds": [{"atoms": "F10–H27", "length_ang": 1.268, "bond_order": 0.29}, {"atoms": "O11–H27", "length_ang": 1.104, "bond_order": 0.53}, {"atoms": "O12–H36", "length_ang": 1.397, "bond_order": 0.27}, {"atoms": "O14–H36", "length_ang": 1.078, "bond_order": 0.56}]}, {"point": "intermediate 1", "what": "an adduct", "molecules": "Si₅H₁₂O₄F⁻ + 2 H₃O⁺ + 2 H₂O", "free_energy_at_25_C_kJ_per_mol": {"ωB97M-V": 68.5, "PBE0-D3(BJ)": 77.0, "r²SCAN-D4": 70.5, "LC-ωPBE-D3(BJ)": 74.6, "ωB97M-V in C-PCM": 94.3}, "energy_without_thermal_terms_by_ωB97M-V_kJ_per_mol": -25.6, "centre": "Si3", "centre's_charge": 1.89, "centre's_neighbours": [{"atoms": "Si3–O8", "group": "O(Si), which leaves", "length_ang": 1.774, "bond_order": 0.51, "charge": -0.96, "hydrogen_bonds_accepted": 1}, {"atoms": "Si3–O2", "group": "O(Si)", "length_ang": 1.695, "bond_order": 0.63, "charge": -0.98, "hydrogen_bonds_accepted": 1, "angle_from_the_leaving_atom": 91}, {"atoms": "Si3–O4", "group": "O(Si)", "length_ang": 1.66, "bond_order": 0.68, "charge": -1.0, "hydrogen_bonds_accepted": 0, "angle_from_the_leaving_atom": 90}, {"atoms": "Si3–O6", "group": "O(Si)", "length_ang": 1.656, "bond_order": 0.7, "charge": -1.01, "hydrogen_bonds_accepted": 0, "angle_from_the_leaving_atom": 90}, {"atoms": "Si3–F10", "group": "F", "length_ang": 1.75, "bond_order": 0.46, "charge": -0.61, "hydrogen_bonds_accepted": 0, "angle_from_the_leaving_atom": 179}]}, {"point": "saddle 2", "what": "Between the two ends of its descents, H27 moves from O13 to O8.", "unstable_mode_per_cm": "475i", "that_mode_mostly_changes": ["O8–H27", "O13–H27"], "free_energy_at_25_C_kJ_per_mol": {"ωB97M-V": 63.7, "PBE0-D3(BJ)": 71.1, "r²SCAN-D4": 64.4, "LC-ωPBE-D3(BJ)": 68.3, "ωB97M-V in C-PCM": 83.4}, "energy_without_thermal_terms_by_ωB97M-V_kJ_per_mol": -24.7, "note": "By ωB97M-V, with the thermal terms, it lies under a neighbouring minimum, and so is no barrier from that side.", "centre": "Si3", "centre's_charge": 1.9, "centre's_neighbours": [{"atoms": "Si3–O8", "group": "O(Si), which leaves", "length_ang": 1.813, "bond_order": 0.47, "charge": -0.91, "hydrogen_bonds_accepted": 1}, {"atoms": "Si3–O2", "group": "O(Si)", "length_ang": 1.687, "bond_order": 0.64, "charge": -0.98, "hydrogen_bonds_accepted": 1, "angle_from_the_leaving_atom": 90}, {"atoms": "Si3–O4", "group": "O(Si)", "length_ang": 1.655, "bond_order": 0.68, "charge": -1.0, "hydrogen_bonds_accepted": 0, "angle_from_the_leaving_atom": 88}, {"atoms": "Si3–O6", "group": "O(Si)", "length_ang": 1.65, "bond_order": 0.71, "charge": -1.01, "hydrogen_bonds_accepted": 0, "angle_from_the_leaving_atom": 89}, {"atoms": "Si3–F10", "group": "F", "length_ang": 1.733, "bond_order": 0.48, "charge": -0.61, "hydrogen_bonds_accepted": 0, "angle_from_the_leaving_atom": 179}], "other_changing_bonds": [{"atoms": "O8–H27", "length_ang": 1.226, "bond_order": 0.39}, {"atoms": "O13–H27", "length_ang": 1.192, "bond_order": 0.43}]}, {"point": "intermediate 2", "what": "an adduct", "molecules": "Si₅H₁₃O₄F + H₃O⁺ + 3 H₂O", "free_energy_at_25_C_kJ_per_mol": {"ωB97M-V": 56.7, "PBE0-D3(BJ)": 65.9, "r²SCAN-D4": 63.0, "LC-ωPBE-D3(BJ)": 62.2, "ωB97M-V in C-PCM": 61.1}, "energy_without_thermal_terms_by_ωB97M-V_kJ_per_mol": -29.4, "centre": "Si3", "centre's_charge": 1.92, "centre's_neighbours": [{"atoms": "Si3–O8", "group": "OH(Si), which leaves", "length_ang": 1.985, "bond_order": 0.33, "charge": -0.83, "hydrogen_bonds_accepted": 0}, {"atoms": "Si3–O2", "group": "O(Si)", "length_ang": 1.661, "bond_order": 0.67, "charge": -0.99, "hydrogen_bonds_accepted": 1, "angle_from_the_leaving_atom": 87}, {"atoms": "Si3–O4", "group": "O(Si)", "length_ang": 1.627, "bond_order": 0.73, "charge": -1.0, "hydrogen_bonds_accepted": 0, "angle_from_the_leaving_atom": 86}, {"atoms": "Si3–O6", "group": "O(Si)", "length_ang": 1.636, "bond_order": 0.71, "charge": -1.0, "hydrogen_bonds_accepted": 0, "angle_from_the_leaving_atom": 84}, {"atoms": "Si3–F10", "group": "F", "length_ang": 1.696, "bond_order": 0.52, "charge": -0.59, "hydrogen_bonds_accepted": 1, "angle_from_the_leaving_atom": 178}]}, {"point": "saddle 3", "what": "Between the two ends of its descents, Si3–O8 breaks.", "unstable_mode_per_cm": "89i", "that_mode_mostly_changes": ["Si3–O8"], "free_energy_at_25_C_kJ_per_mol": {"ωB97M-V": 55.8, "PBE0-D3(BJ)": 65.6, "r²SCAN-D4": 63.2, "LC-ωPBE-D3(BJ)": 62.8, "ωB97M-V in C-PCM": 58.7}, "energy_without_thermal_terms_by_ωB97M-V_kJ_per_mol": -27.7, "note": "By ωB97M-V, with the thermal terms, it lies under a neighbouring minimum, and so is no barrier from that side.", "centre": "Si3", "centre's_charge": 1.94, "centre's_neighbours": [{"atoms": "Si3–O8", "group": "OH(Si), which leaves", "length_ang": 2.22, "bond_order": 0.21, "charge": -0.85, "hydrogen_bonds_accepted": 0}, {"atoms": "Si3–O2", "group": "O(Si)", "length_ang": 1.644, "bond_order": 0.7, "charge": -0.99, "hydrogen_bonds_accepted": 1, "angle_from_the_leaving_atom": 82}, {"atoms": "Si3–O4", "group": "O(Si)", "length_ang": 1.613, "bond_order": 0.75, "charge": -1.0, "hydrogen_bonds_accepted": 0, "angle_from_the_leaving_atom": 83}, {"atoms": "Si3–O6", "group": "O(Si)", "length_ang": 1.621, "bond_order": 0.73, "charge": -1.0, "hydrogen_bonds_accepted": 0, "angle_from_the_leaving_atom": 81}, {"atoms": "Si3–F10", "group": "F", "length_ang": 1.665, "bond_order": 0.55, "charge": -0.59, "hydrogen_bonds_accepted": 1, "angle_from_the_leaving_atom": 179}]}, {"point": "the products' complex", "molecules": "Si₄H₉O₃F + SiH₄O + H₃O⁺ + 3 H₂O", "free_energy_at_25_C_kJ_per_mol": {"ωB97M-V": 27.7, "PBE0-D3(BJ)": 31.1, "r²SCAN-D4": 32.6, "LC-ωPBE-D3(BJ)": 30.8, "ωB97M-V in C-PCM": 30.5}, "energy_without_thermal_terms_by_ωB97M-V_kJ_per_mol": -49.7, "centre": "Si3", "centre's_charge": 2.0, "centre's_neighbours": [{"atoms": "Si3–O8", "group": "OH(Si), which leaves", "length_ang": 3.478, "bond_order": 0, "charge": -0.87, "hydrogen_bonds_accepted": 1}, {"atoms": "Si3–O2", "group": "O(Si)", "length_ang": 1.597, "bond_order": 0.76, "charge": -1.01, "hydrogen_bonds_accepted": 0}, {"atoms": "Si3–O4", "group": "O(Si)", "length_ang": 1.62, "bond_order": 0.73, "charge": -1.0, "hydrogen_bonds_accepted": 1}, {"atoms": "Si3–O6", "group": "O(Si)", "length_ang": 1.603, "bond_order": 0.76, "charge": -1.01, "hydrogen_bonds_accepted": 0}, {"atoms": "Si3–F10", "group": "F", "length_ang": 1.609, "bond_order": 0.63, "charge": -0.58, "hydrogen_bonds_accepted": 0}]}], "barrier": {"at_25_C_kJ_per_mol": {"ωB97M-V": 74.0, "PBE0-D3(BJ)": 82.4, "r²SCAN-D4": 73.2, "LC-ωPBE-D3(BJ)": 78.0, "ωB97M-V in C-PCM": 94.3}, "range_over_the_methods_kJ_per_mol": 21.1, "that_range_as_percent_of_ωB97M-V's_barrier": 28, "by_ωB97M-V_it_runs": "from the separate reactants to saddle 1", "its_parts_by_ωB97M-V_kJ_per_mol": {"energy_in_a_vacuum": -1.9, "the_continuum": -5.8, "zero_point_energy": 14.2, "thermal_enthalpy": -3.9, "minus_T_times_entropy": 71.4}, "the_same_rise_by_the_structures'_B3LYP-D4_kJ_per_mol": 83.9}, "rates": [{"celsius": 25, "barrier_by_ωB97M-V_kJ_per_mol": 74.0, "log10_of_the_rate_per_second_with_1_mol_per_L_of_etchant_with_its_parts_together": {"ωB97M-V": -0.2, "PBE0-D3(BJ)": -1.6, "r²SCAN-D4": 0.0, "LC-ωPBE-D3(BJ)": -0.9, "ωB97M-V in C-PCM": -3.7}}, {"celsius": 80, "barrier_by_ωB97M-V_kJ_per_mol": 86.6, "log10_of_the_rate_per_second_with_1_mol_per_L_of_etchant_with_its_parts_together": {"ωB97M-V": 0.1, "PBE0-D3(BJ)": -1.2, "r²SCAN-D4": 0.2, "LC-ωPBE-D3(BJ)": -0.5, "ωB97M-V in C-PCM": -2.9}}], "net_reaction": {"about": "That bond's reaction with the neutral reagent, between separate molecules in the continuum with no explicit water, each at 1 mol/L but for water, which is pure. Against eight measured equilibria, ωB97M-V's net reactions are 28 kJ/mol (109%) too favourable for the four in which HF replaces a borate's OH, and 6 (47%) off on average for the rest. Against the NBS tables (Wagman et al., J. Phys. Chem. Ref. Data 11, Suppl. 2, 1982), ωB97M-V in SMD hydrates a lone HF 14 kJ/mol (43%) too weakly, and a water 4 kJ/mol (16%) too strongly, which by itself makes the side with HF too high.", "smiles": "F + [SiH3]O[Si](O[SiH3])(O[SiH3])O[SiH3] >> F[Si](O[SiH3])(O[SiH3])O[SiH3] + O[SiH3]", "free_energy_at_25_C_kJ_per_mol": {"ωB97M-V": -24.6, "PBE0-D3(BJ)": -21.9, "r²SCAN-D4": -27.3, "LC-ωPBE-D3(BJ)": -19.9, "CCSD(T)": -23.9, "ωB97M-V in C-PCM": -21.8}, "energy_without_thermal_terms_by_ωB97M-V_kJ_per_mol": -20.7}, "other_saddles_or_held_points": {"about": "These are the structures' own B3LYP-D4 energies, with no thermal terms, above the reactants' complex. None is on the paths above.", "list": [{"between": ["intermediate 1", "an adduct"], "is_a_saddle": true, "energy_kJ_per_mol": 45.5, "changing_bonds_ang": ["O–H 1.21", "O–H 1.21"]}]}, "starts_in_the_search": 9541, "series": ["Si–OSiH₃, with OH or OSiH₃ on the centre, in which what changes is the number of OSiH₃ groups on the centre", "Si–OSiH₃, with F or OSiH₃ on the centre, in which what changes is the number of OSiH₃ groups on the centre", "Si–OSiH₃, with OSiH₃ or CH₃ on the centre, in which what changes is the number of CH₃ groups on the centre", "Si–OSiH₃, with OSiH₃ or H on the centre, in which what changes is the number of H groups on the centre", "Si(OSiH₃)₃–OSiH₃ with each etchant"], "structures_ang": {"the separate cluster": ["Si -1.192 -1.717 2.276", "O -0.596 -0.362 1.550", "Si -0.119 0.371 0.189", "O 1.457 0.733 0.298", "Si 2.892 0.341 1.013", "O -0.957 1.737 -0.004", "Si -1.911 2.668 -0.976", "O -0.377 -0.610 -1.075", "Si 0.247 -1.410 -2.373", "H -0.313 -2.060 3.416", "H -2.563 -1.438 2.763", "H -1.220 -2.835 1.303", "H 3.979 0.722 0.084", "H 2.938 -1.116 1.281", "H 3.029 1.087 2.286", "H -2.137 1.975 -2.267", "H -3.203 2.896 -0.291", "H -1.230 3.962 -1.209", "H -0.202 -0.740 -3.615", "H 1.728 -1.398 -2.302", "H -0.251 -2.804 -2.345"], "the reactants' complex": ["Si 1.725 -1.841 -2.355", "O 0.831 -1.165 -1.110", "Si -0.723 -0.660 -0.959", "O -1.480 -1.535 0.152", "Si -1.562 -2.885 1.105", "O -1.413 -0.750 -2.409", "Si -2.688 -1.125 -3.393", "O -0.710 0.885 -0.431", "Si -0.433 2.381 -1.129", "F 0.488 -0.868 2.951", "O 0.653 3.076 2.755", "O 2.504 1.914 1.054", "O 2.189 -0.586 1.209", "O -0.875 0.967 2.351", "H 1.063 -3.085 -2.806", "H 1.816 -0.873 -3.469", "H 3.060 -2.125 -1.791", "H -2.443 -3.870 0.435", "H -0.208 -3.458 1.274", "H -2.141 -2.497 2.408", "H -3.456 0.110 -3.668", "H -3.549 -2.123 -2.718", "H -2.141 -1.680 -4.650", "H 0.827 2.328 -1.902", "H -0.344 3.353 -0.022", "H -1.567 2.706 -2.022", "H 1.494 -0.753 1.968", "H 0.281 3.910 2.425", "H 0.920 3.254 3.672", "H -0.346 1.798 2.563", "H 3.400 2.201 1.287", "H 1.901 2.378 1.683", "H 2.343 0.446 1.155", "H 1.759 -0.854 0.357", "H -0.246 0.086 2.661", "H -0.931 0.940 1.366"], "saddle 1": ["Si 0.273 2.854 0.214", "O 0.476 1.286 0.680", "Si 0.991 -0.146 0.102", "O 2.584 -0.395 -0.148", "Si 3.752 -0.105 -1.278", "O -0.072 -1.033 -0.765", "Si -0.996 -2.385 -0.591", "O 0.883 -1.002 1.588", "Si 2.011 -1.970 2.332", "F 1.138 0.927 -1.727", "O -0.832 0.737 -3.034", "O -2.660 1.079 1.397", "O -2.846 0.760 -1.359", "O -1.272 -0.367 2.846", "H -0.188 3.588 1.416", "H -0.750 2.982 -0.848", "H 1.554 3.442 -0.243", "H 3.402 -0.712 -2.583", "H 4.982 -0.752 -0.762", "H 4.001 1.345 -1.434", "H -1.633 -2.652 -1.900", "H -2.044 -2.171 0.435", "H -0.155 -3.541 -0.199", "H 1.329 -2.559 3.507", "H 2.457 -3.049 1.421", "H 3.178 -1.177 2.782", "H 0.096 0.831 -2.442", "H -1.621 0.742 -2.396", "H -0.922 1.516 -3.611", "H -0.406 -0.631 2.367", "H -3.587 1.069 1.682", "H -2.674 0.887 0.428", "H -3.375 1.548 -1.568", "H -3.437 0.011 -1.547", "H -1.755 -1.188 3.048", "H -1.884 0.231 2.189"], "intermediate 1": ["Si -0.490 -0.434 -3.014", "O -0.186 -0.422 -1.369", "Si 1.011 0.443 -0.539", "O 2.574 -0.110 -0.616", "Si 3.866 0.054 -1.624", "O 0.561 1.806 0.289", "Si 0.407 3.398 -0.109", "O 0.745 -0.535 0.917", "Si 1.644 -1.862 1.346", "F 1.274 1.390 -1.987", "O -2.927 1.167 0.843", "O -2.298 -1.191 -0.100", "O -1.049 0.189 2.479", "O -2.107 -2.250 2.299", "H -1.495 -1.507 -3.204", "H -1.066 0.849 -3.474", "H 0.734 -0.767 -3.773", "H 4.325 1.462 -1.682", "H 3.545 -0.418 -2.992", "H 4.951 -0.787 -1.064", "H -0.035 4.100 1.121", "H 1.697 3.976 -0.555", "H -0.617 3.592 -1.164", "H 2.973 -1.495 1.888", "H 0.872 -2.534 2.422", "H 1.797 -2.803 0.213", "H -0.258 -0.067 1.807", "H -3.814 1.310 1.214", "H -2.176 -1.716 0.755", "H -2.765 1.916 0.245", "H -2.656 -0.288 0.185", "H -1.390 -0.994 -0.524", "H -1.499 -0.688 2.650", "H -1.715 0.716 1.950", "H -1.476 -2.965 2.491", "H -2.957 -2.534 2.675"], "saddle 2": ["Si -0.471 -0.520 -3.027", "O -0.194 -0.418 -1.379", "Si 0.999 0.468 -0.579", "O 2.549 -0.111 -0.623", "Si 3.878 0.041 -1.587", "O 0.539 1.810 0.264", "Si 0.347 3.407 -0.100", "O 0.738 -0.524 0.915", "Si 1.660 -1.861 1.325", "F 1.272 1.400 -2.015", "O -2.927 1.240 0.898", "O -2.344 -1.100 -0.076", "O -0.957 0.177 2.490", "O -2.130 -2.274 2.244", "H -1.456 -1.615 -3.181", "H -1.048 0.734 -3.557", "H 0.777 -0.868 -3.739", "H 4.347 1.447 -1.623", "H 3.592 -0.423 -2.965", "H 4.933 -0.813 -0.992", "H -0.109 4.074 1.142", "H 1.625 4.016 -0.538", "H -0.681 3.592 -1.154", "H 2.989 -1.480 1.847", "H 0.893 -2.529 2.405", "H 1.785 -2.779 0.173", "H -0.116 -0.136 1.705", "H -3.804 1.348 1.302", "H -2.225 -1.655 0.765", "H -2.824 1.990 0.289", "H -2.663 -0.187 0.236", "H -1.441 -0.937 -0.510", "H -1.440 -0.670 2.661", "H -1.611 0.740 2.005", "H -1.507 -3.009 2.368", "H -2.976 -2.576 2.613"], "intermediate 2": ["Si 0.315 2.102 1.894", "O 0.176 1.341 0.413", "Si -0.819 0.137 -0.151", "O -0.105 -1.175 -0.794", "Si 0.162 -1.990 -2.200", "O -2.392 0.142 0.298", "Si -3.843 0.706 -0.262", "O -0.553 -0.751 1.605", "Si -1.785 -1.369 2.589", "F -1.093 0.907 -1.637", "O 3.170 -0.824 -0.676", "O 2.319 1.495 -1.199", "O 0.985 1.677 -3.368", "O 1.912 -1.568 1.718", "H -1.012 2.168 2.542", "H 1.276 1.373 2.752", "H 0.825 3.461 1.611", "H 1.025 -1.208 -3.112", "H 0.827 -3.265 -1.852", "H -1.133 -2.269 -2.868", "H -4.178 0.068 -1.556", "H -4.857 0.348 0.755", "H -3.789 2.178 -0.426", "H -2.568 -0.250 3.145", "H -2.633 -2.304 1.823", "H -1.071 -2.090 3.667", "H 0.118 1.495 -2.954", "H 4.128 -0.864 -0.533", "H 2.759 -1.093 0.179", "H 0.387 -1.113 1.712", "H 1.893 1.559 -2.135", "H 2.713 0.540 -1.036", "H 1.546 1.563 -0.572", "H 0.932 2.593 -3.686", "H 2.375 -1.190 2.484", "H 1.986 -2.531 1.827"], "saddle 3": ["Si 0.263 2.103 1.899", "O 0.132 1.421 0.376", "Si -0.860 0.285 -0.280", "O -0.145 -1.053 -0.827", "Si 0.180 -2.029 -2.113", "O -2.395 0.236 0.239", "Si -3.918 0.734 -0.173", "O -0.546 -0.701 1.684", "Si -1.781 -1.398 2.574", "F -1.114 1.049 -1.737", "O 3.185 -0.784 -0.675", "O 2.351 1.530 -1.191", "O 1.120 1.637 -3.425", "O 1.937 -1.640 1.647", "H -1.055 2.105 2.566", "H 1.269 1.374 2.699", "H 0.724 3.491 1.671", "H 1.007 -1.314 -3.110", "H 0.909 -3.211 -1.603", "H -1.094 -2.456 -2.740", "H -4.312 0.128 -1.466", "H -4.824 0.278 0.903", "H -3.949 2.211 -0.278", "H -2.635 -0.326 3.123", "H -2.578 -2.321 1.736", "H -1.142 -2.157 3.676", "H 0.213 1.516 -3.083", "H 4.143 -0.827 -0.532", "H 2.772 -1.089 0.170", "H 0.369 -1.100 1.728", "H 1.948 1.576 -2.140", "H 2.735 0.569 -1.009", "H 1.572 1.621 -0.580", "H 1.129 2.520 -3.827", "H 2.431 -1.365 2.437", "H 1.959 -2.611 1.664"], "the products' complex": ["Si 0.098 2.793 -2.158", "O -0.868 1.806 -1.260", "Si -1.760 0.573 -0.777", "O -2.029 0.638 0.820", "Si -2.052 1.703 2.104", "O -1.157 -0.857 -1.176", "Si -1.281 -2.312 -1.958", "O 1.353 0.532 0.772", "Si 1.894 1.988 1.363", "F -3.195 0.704 -1.492", "O 2.197 -0.557 -1.524", "O 0.795 -1.767 1.785", "O 1.789 -2.976 -0.229", "O -1.757 -2.048 1.875", "H 1.507 2.573 -1.761", "H -0.076 2.476 -3.594", "H -0.293 4.194 -1.887", "H -3.270 1.418 2.890", "H -0.845 1.466 2.925", "H -2.067 3.089 1.588", "H -2.529 -2.324 -2.756", "H -1.309 -3.393 -0.953", "H -0.108 -2.458 -2.846", "H 0.914 3.060 1.065", "H 3.199 2.327 0.748", "H 2.028 1.837 2.828", "H 3.102 -0.304 -1.770", "H 1.648 0.220 -0.127", "H 1.668 -0.417 -2.325", "H -2.104 -2.105 2.779", "H -0.220 -1.906 1.836", "H 0.967 -0.810 1.491", "H 2.621 -3.439 -0.043", "H 1.177 -2.339 1.015", "H 2.033 -2.195 -0.780", "H -2.068 -1.189 1.531"]}, "run_times": ["search by a learned potential (OrbMol-v2) plus a model of solvation (36 atoms): 1,004 s on 32 vCPUs (AMD EPYC).", "convergence of saddles, with the descents to their ends, by B3LYP-D4 in C-PCM water, in PySCF, 6 runs (36 atoms): 633 to 1,919 s each on 16 vCPUs (AMD EPYC, Intel Xeon).", "relaxation of the lowest candidates by B3LYP-D4 in C-PCM water, in PySCF, 4 runs (36 atoms): 712 to 938 s each on 16 vCPUs (AMD EPYC).", "vibrations by B3LYP-D4 in C-PCM water, in PySCF, 7 runs (36 atoms): 1,302 to 1,657 s each on 32 vCPUs (AMD EPYC, Intel Xeon).", "search by a learned potential (OrbMol-v2) plus a model of solvation, 3 runs (15 to 21 atoms): 192 to 392 s each on 16 vCPUs (AMD EPYC).", "relaxation of the lowest candidates by B3LYP-D4 in C-PCM water, in PySCF, 2 runs (17 to 21 atoms): 213 to 409 s each on 8 vCPUs (AMD EPYC).", "vibrations by B3LYP-D4 in C-PCM water, in PySCF, 2 runs (17 to 21 atoms): 227 to 614 s each on 16 vCPUs (AMD EPYC).", "relaxation of the lowest candidates by B3LYP-D4 in C-PCM water, in PySCF, 3 runs (2 to 15 atoms): 12 to 165 s each on 4 vCPUs (AMD EPYC, Intel Xeon).", "vibrations by B3LYP-D4 in C-PCM water, in PySCF, 3 runs (2 to 15 atoms): 7 to 311 s each on 4 vCPUs (AMD EPYC).", "search by a learned potential (OrbMol-v2) plus a model of solvation, 2 runs (2 to 6 atoms): 11 to 18 s each on 4 vCPUs (AMD EPYC).", "def2-TZVPD single points in PySCF, in four functionals in SMD water, and in ωB97M-V also in C-PCM and a vacuum, 7 runs (36 atoms): 987 to 1,461 s each on 8 vCPUs (AMD EPYC).", "def2-TZVPD single points in PySCF, in four functionals in SMD water, and in ωB97M-V also in C-PCM and a vacuum, 5 runs (2 to 21 atoms): 11 to 406 s each on 4 vCPUs (AMD EPYC)."]}